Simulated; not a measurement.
{"formula": "Cu2MgSnSe4", "space_group": "I-42m", "property": "spin–orbit splittings at the band edges", "method": {"name": "r²SCAN with spin–orbit coupling", "program": "dft", "known_error": "In our tests on 11 semiconductors with no atom heavier than tellurium, r²SCAN's split-off energies were typically 5% under the measured ones (in Carrier and Wei, arXiv:cond-mat/0403409), while its gaps are usually too narrow, and its spin splittings have had only one test against measurement (Sakano et al., arXiv:1205.3005)."}, "notes": ["The bands, and so the gap, were made self-consistent with spin–orbit coupling, with no atom moved.", "The remaining notes are on the crystal's structure and ground state.", "r²SCAN puts Cu's and Ag's filled d levels too high, so such a compound's gap is typically 0.6 to 1.1 eV too narrow, and can close."], "caution": "Some of these results are doubtful; see the notes after them.", "structure": {"cell": {"a": 5.799, "c": 11.425}, "sites": [["Cu", "4d", 0, 0.5, 0.25], ["Mg", "2a", 0, 0, 0], ["Sn", "2b", 0, 0, 0.5], ["Se", "8i", 0.2505, 0.2505, 0.1373]], "relaxed_in": "r²SCAN", "starting_structure": "a calculated one from the Open Quantum Materials Database"}, "values": {"r²SCAN_gap_without_the_coupling_eV": 0.22, "r²SCAN_gap_with_the_coupling_eV": 0.19, "valence_top_at": "Γ", "conduction_bottom_at": "Γ", "valence_split_off_energy_eV": 0.11, "valence_spin_splitting_meV": 0, "valence_spin_splitting_coefficient_α_eV_Å": 0.27, "conduction_spin_splitting_meV": 0, "conduction_spin_splitting_coefficient_α_eV_Å": 0.37}, "ground_state": {"method": "r²SCAN", "program": "dft", "energy_above_hull_meV_per_atom": 20, "magnetic_order": "none"}, "notes_on_the_results": {"notes": ["r²SCAN's gap with the coupling, 0.19 eV, is well under HSE06's with spin–orbit coupling, 0.88, which can make the spin splittings many times too large.", "Without the coupling, the valence edge at Γ has three levels within 56 meV. With it, the second pair of levels there lies 21 meV lower than the first, and the third 134 meV lower. That fits one threefold level which the crystal field has split, with a split-off energy of 113 meV, though the levels' orbitals weren't examined.", "Without the coupling, the conduction edge isn't a threefold level that lies clear of the other bands, so it gets no split-off energy.", "Spins at the valence edge: the band's two branches lie within 1 meV of each other. Near Γ they part by 2αk, with a linear coefficient α of 0.27 eV Å across [0 0 1] and next to nothing along it. The two branches carry next to no spin. What they have is about 2% of a full spin, and its share on one axis, 50%, doesn't count.", "Spins at the conduction edge: the band's two branches lie within 1 meV of each other. Near Γ they part by 2αk, with a linear coefficient α of 0.37 eV Å across [0 0 1] and next to nothing along it. The spins turn the opposite way to k as k goes round the point, in Dresselhaus's pattern. Their component along any one axis makes up at most 50% of their squared length, with each direction of k weighted by its splitting squared. Rashba's pattern makes up 0% of the spins' squared length, with the same weights."]}, "run_times": {"this_property": ["r²SCAN+SOC single point with band energies (8 atoms, 75 k-points, with a search for the band edges over many further k-points): 30 s on 16 vCPUs (AMD EPYC)."]}}